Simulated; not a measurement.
{"formula": "Pd3Ga2Al8", "space_group": "Cmmm", "property": "Bader charges", "method": {"name": "r²SCAN, with Bader's analysis of the density", "program": "our DFT code", "known_error": "In our tests on over 100 crystals, our DFT code's and VASP's mean charges of an element differed by 0.01 e in the median, and by about 0.3 e at most, in perchlorates, where our DFT code's match a calculation with all the electrons."}, "notes": ["Sites are numbered by element in the order of the structure's list, and are given only where an element's atoms differ by 0.05 e or more.", "A Bader charge is not an oxidation state: in a salt it's usually smaller, and in an alloy it also counts how the atoms share the space.", "Our own script averages the atoms' charges, and gives any maximum of the density on a bond between two like atoms of a non-metal or metalloid to those atoms.", "Electrons between the atoms, as in an electride, count as an atom's unless the density has a maximum there."], "structure": {"cell": {"a": 8.425, "b": 12.241, "c": 4.223}, "sites": [["Pd", "2a", 0, 0, 0], ["Pd", "4h", 0.2489, 0, 0.5], ["Ga", "4i", 0, 0.2548, 0], ["Al", "4j", 0, 0.1288, 0.5], ["Al", "4j", 0, 0.3832, 0.5], ["Al", "8p", 0.2443, 0.3777, 0]], "relaxed_in": "r²SCAN", "starting_structure": "a calculated one from the Alexandria database"}, "values": {"mean_charges_e": {"Pd": -2.6, "Ga": -2.29, "Al": 1.55}, "charges_of_unlike_sites_e": {"Pd1": -1.6, "Pd2": -3.11}, "mean_basin_volumes_Å3": {"Pd": 27.7, "Ga": 28.9, "Al": 9.6}}, "ground_state": {"method": "r²SCAN", "program": "our DFT code", "energy_above_hull_meV_per_atom": 88, "magnetic_order": "none"}, "run_times": {"this_property": ["Our DFT code, r²SCAN single point with Bader charges (13 atoms, 384 k-points): 18 s on 16 vCPUs (AMD EPYC)."]}}